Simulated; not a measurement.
{"formula": "ZnGa2O4", "space_group": "Fd-3m", "property": "barrier to an ion's migration", "of": {"ion": "Zn", "charge": 2, "mechanism": "vacancy", "path": "the easiest"}, "method": {"name": "r²SCAN in a supercell, on paths from nudged elastic bands in the learned potential PET-MAD", "program": "The DFT code, with UPET 0.3.1 and ASE 3.30 for the paths", "known_error": "For doubly charged ions in crystals without moments we have compared only four barriers with measurements, which plain r²SCAN missed by 0.1 to 0.3 eV, three of them too low."}, "notes": ["The barrier is the least energy, above the lowest form of one isolated vacancy, at which the hops that were found join into an endless path. The energy to make the vacancy, its binding to other defects, and zero-point motion are left out.", "The supercell has 56 atoms and repeats every 8.3 Å, with the crystal's lattice held. The vacancy is made by removing Zn²⁺, against a uniform background charge, so no polaron goes with it.", "The potential's own values and the size corrections come from structures that the learned potential PET-MAD relaxed and DFT didn't. The potential was trained on r²SCAN, and has no notion of charge.", "Each energy has its own size correction, for the strain between the defect and its periodic copies, which the potential finds in a cell of 224 atoms. By a sum over point charges, the charge's interaction with its copies makes the barrier too high by about 0.9 eV divided by the static permittivity, which wasn't calculated.", "The search follows a limited number of forms and hops, and can miss a lower path.", "Fixed settings of the search for hops, unless a run says otherwise: BFGS relaxes the defect's forms to 0.015 eV/Å or for 150 steps, whichever comes first. A band starts with 5 to 9 images between its ends, and has springs of 1 eV/Å² and the improved tangent. FIRE moves it to 0.3 eV/Å or for 25 steps, and then, with its top image climbing and looser limits for the others, to 0.04 eV/Å or for 80 steps. A band that passes a resting place is split there. A top image that hasn't settled is then moved on its own, by BFGS. A hop is given up if its ends relax to other places, if over 0.12 eV/Å is left on its top image, or if an atom jumps over 2.2 Å between images. In a larger cell BFGS relaxes each form and saddle to 0.01 eV/Å or for 110 steps, with a saddle kept from moving along its band. Any band still running 120 minutes into the search is stopped, and so is any relaxation at 180 minutes.", "Fixed settings of DFT's correction of a hop: it takes up to 10 quasi-Newton steps, which start from the potential's force constants and move no atom over 0.2 Å. They end once the next is predicted to change the energy by under 0.02 eV, or 0.06 after the last that is allowed, and that change is added. A saddle whose first forces reach 0.15 eV/Å (rms) is also tested by a step off it, if any step is left.", "The remaining notes are on the crystal's structure and ground state.", "The gap in r²SCAN is typically 20 to 30% too narrow, by our tests."], "caution": "The crystal's structure or ground state is in some doubt; see the notes after the results.", "structure": {"origin_choice": 2, "cell": {"a": 8.328}, "sites": [["Zn", "8a", 0.125, 0.125, 0.125], ["Ga", "16d", 0.5, 0.5, 0.5], ["O", "32e", 0.2616, 0.2616, 0.2616]], "relaxed_in": "r²SCAN", "starting_structure": "a calculated one from the Materials Project"}, "values": {"barrier_eV": 0.67, "path_crosses_the_crystal": "in all three directions", "hops_calculated_in_DFT": [{"between": "two Zn sites", "length_Å": 3.61, "direction": "along ⟨111⟩", "saddle_above_the_lowest_form_eV": 0.67}], "neighbours_of_the_moving_ion": {"at_the_limiting_saddle": "3 O at 1.95 Å", "nearest_other_atom_there": "O at 2.55 Å", "nearest_O_there_had_they_not_moved": "1.93 Å", "nearest_O_when_it_is_on_its_lattice_site": "4 at 1.97 Å"}, "size_correction_in_the_barrier_eV": -0.1, "by_the_learned_potential_alone": {"barrier_eV": 0.69, "energies_along_the_limiting_hop_without_size_correction_eV": [0.0, 0.27, 0.62, 0.77, 0.74, 0.79, 0.66, 0.3, 0.0], "limiting_hop_bows_by_Å": 0.0}}, "ground_state": {"method": "r²SCAN", "program": "dft", "energy_above_hull_meV_per_atom": 0, "magnetic_order": "none"}, "notes_on_the_results": {"notes": ["In the potential, and before any correction for the cell's size, the limiting hop has a resting place on the way, 0.05 eV below the saddle.", "On the potential's vacancy and saddle, r²SCAN found forces of 0.15 eV/Å (rms). Relaxing them in r²SCAN moved atoms by up to 0.20 Å. That took 1 step for the vacancy and 1 step for the saddle.", "In the supercell the potential has 0.79 eV for the saddle that limits its own easiest path, and on the same structures, with no atom moved, a second potential, PET-OMat, has 0.80 eV.", "The remaining notes are on the crystal's structure and ground state.", "Learned potentials relaxed some other structures of this formula and put them higher, and DFT didn't calculate them, so one may still be lower."]}, "run_times": {"this_property": ["The learned potential PET-MAD, relaxations and nudged elastic bands for a vacancy's hops (55 atoms, at least 1 path, minima and saddles relaxed again with 223 atoms): 48 s on 16 vCPUs (Intel Xeon).", "The learned potential PET-MAD, finite-difference Hessian to precondition DFT's steps, 2 runs (55 atoms): 31 to 33 s each on 4 vCPUs (Intel Xeon).", "r²SCAN single point, 4 runs (55 atoms, 1 k-point, charged cell): 6 s each on 4 vCPUs (AMD EPYC), summing to 24 s.", "Together these used 19 vCPU-minutes."]}}